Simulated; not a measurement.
{"formula": "CaFe3O(PO4)3", "space_group": "P2_1/m", "property": "infrared spectrum", "method": {"name": "r²SCAN+U (U = 2.5 eV on Fe), from the harmonic vibrations at Γ and the Born charges, with those charges from Berry phases, and with the electronic permittivity in HSE06", "program": "dft", "known_error": "In our tests of r²SCAN on 200 measured infrared and Raman lines of 41 crystals, half of the frequencies were within 1.6% and nine in ten within 7%, soft ones worst, but no intensity was compared with a measurement; none of those tests was on a magnet."}, "notes": ["In our tests HSE06's electronic permittivity was 5% below the measured one in MnO, and 7 to 25% below PBEsol+U's in four oxides.", "By symmetry, the optical modes are 35Ag + 22Bg, seen in Raman spectra alone; and 24Au + 36Bu, seen in infrared spectra alone.", "Only a few kinds of bond are examined in naming a mode's motion, so it may also stretch others.", "The lines are at their harmonic, transverse frequencies. Stability away from Γ wasn't calculated. Intensities are areas, averaged over directions and for a mole of the formula as it's written. A relative one has the largest as 100, and is null where symmetry forbids the line. Brackets give the direction of the field that is absorbed. Only the main shares of the kinetic energy are given.", "The remaining notes are on the crystal's structure and ground state.", "In our tests on oxides, the gap in r²SCAN with a U missed measured ones by 0.5 eV on average, and was about as often too wide as too narrow.", "r²SCAN+U can choose the wrong magnetic order, or give one to a crystal that really has none."], "caution": "The crystal's structure or ground state is in some doubt; see the notes after the results.", "values": {"infrared_active_lines": 60, "strongest_line_cm-1": 1074, "its_intensity_km_per_mol": 2489, "total_intensity_km_per_mol": 18606, "highest_polar_longitudinal_frequency_cm-1": 1244, "lines": [{"frequency_cm-1": 61, "symmetry": "Bg", "relative_intensity": null, "raman_active": true, "kinetic_energy": "O 94%", "motion": "turns PO₄ groups"}, {"frequency_cm-1": 96, "symmetry": "Bu (⊥ b)", "relative_intensity": 0, "raman_active": false, "kinetic_energy": "O 44%, Fe 32%, P 20%", "motion": "shifts PO₄ groups"}, {"frequency_cm-1": 97, "symmetry": "Au (∥ b)", "relative_intensity": 2, "raman_active": false, "kinetic_energy": "O 40%, Fe 39%"}, {"frequency_cm-1": 100, "symmetry": "Ag", "relative_intensity": null, "raman_active": true, "kinetic_energy": "O 51%, Fe 31%"}, {"frequency_cm-1": 103, "symmetry": "Bg", "relative_intensity": null, "raman_active": true, "kinetic_energy": "O 66%, Fe 22%"}, {"frequency_cm-1": 112, "symmetry": "Au (∥ b)", "relative_intensity": 0, "raman_active": false, "kinetic_energy": "O 89%", "motion": "turns PO₄ groups"}, {"frequency_cm-1": 121, "symmetry": "Ag", "relative_intensity": null, "raman_active": true, "kinetic_energy": "O 63%, Fe 21%"}, {"frequency_cm-1": 122, "symmetry": "Bg", "relative_intensity": null, "raman_active": true, "kinetic_energy": "Ca 32%, O 32%, Fe 23%"}, {"frequency_cm-1": 130, "symmetry": "Bu (⊥ b)", "relative_intensity": 0, "raman_active": false, "kinetic_energy": "O 65%, Fe 20%"}, {"frequency_cm-1": 137, "symmetry": "Ag", "relative_intensity": null, "raman_active": true, "kinetic_energy": "O 32%, Ca 30%, Fe 23%"}, {"frequency_cm-1": 138, "symmetry": "Bg", "relative_intensity": null, "raman_active": true, "kinetic_energy": "O 58%, P 20%, Fe 19%"}, {"frequency_cm-1": 138, "symmetry": "Au (∥ b)", "relative_intensity": 0, "raman_active": false, "kinetic_energy": "Fe 55%, Ca 21%, O 21%"}, {"frequency_cm-1": 143, "symmetry": "Ag", "relative_intensity": null, "raman_active": true, "kinetic_energy": "O 50%, Ca 27%, P 16%"}, {"frequency_cm-1": 150, "symmetry": "Au (∥ b)", "relative_intensity": 0, "raman_active": false, "kinetic_energy": "Fe 83%"}, {"frequency_cm-1": 153, "symmetry": "Bu (⊥ b)", "relative_intensity": 0, "raman_active": false, "kinetic_energy": "O 58%, Fe 24%, P 15%"}, {"frequency_cm-1": 154, "symmetry": "Au (∥ b)", "relative_intensity": 6, "raman_active": false, "kinetic_energy": "Fe 44%, O 26%, Ca 18%"}, {"frequency_cm-1": 160, "symmetry": "Bg", "relative_intensity": null, "raman_active": true, "kinetic_energy": "O 33%, Ca 30%, Fe 26%"}, {"frequency_cm-1": 161, "symmetry": "Ag", "relative_intensity": null, "raman_active": true, "kinetic_energy": "O 46%, Fe 27%, P 19%"}, {"frequency_cm-1": 169, "symmetry": "Bu (⊥ b)", "relative_intensity": 0, "raman_active": false, "kinetic_energy": "Ca 50%, Fe 28%"}, {"frequency_cm-1": 177, "symmetry": "Au (∥ b)", "relative_intensity": 1, "raman_active": false, "kinetic_energy": "Fe 55%, O 30%"}, {"frequency_cm-1": 177, "symmetry": "Ag", "relative_intensity": null, "raman_active": true, "kinetic_energy": "O 59%, P 16%, Fe 16%"}, {"frequency_cm-1": 178, "symmetry": "Bu (⊥ b)", "relative_intensity": 4, "raman_active": false, "kinetic_energy": "O 42%, Fe 28%, Ca 23%"}, {"frequency_cm-1": 193, "symmetry": "Ag", "relative_intensity": null, "raman_active": true, "kinetic_energy": "O 59%, Ca 25%"}, {"frequency_cm-1": 196, "symmetry": "Bg", "relative_intensity": null, "raman_active": true, "kinetic_energy": "O 86%", "motion": "turns PO₄ groups"}, {"frequency_cm-1": 201, "symmetry": "Bu (⊥ b)", "relative_intensity": 2, "raman_active": false, "kinetic_energy": "O 59%, Ca 18%, Fe 17%"}, {"frequency_cm-1": 203, "symmetry": "Au (∥ b)", "relative_intensity": 2, "raman_active": false, "kinetic_energy": "O 80%, Fe 17%", "motion": "turns PO₄ groups"}, {"frequency_cm-1": 204, "symmetry": "Bu (⊥ b)", "relative_intensity": 2, "raman_active": false, "kinetic_energy": "O 45%, Ca 28%, Fe 16%"}, {"frequency_cm-1": 214, "symmetry": "Ag", "relative_intensity": null, "raman_active": true, "kinetic_energy": "O 54%, Ca 34%"}, {"frequency_cm-1": 218, "symmetry": "Au (∥ b)", "relative_intensity": 1, "raman_active": false, "kinetic_energy": "O 82%", "motion": "turns PO₄ groups"}, {"frequency_cm-1": 221, "symmetry": "Bg", "relative_intensity": null, "raman_active": true, "kinetic_energy": "O 82%", "motion": "turns PO₄ groups"}, {"frequency_cm-1": 223, "symmetry": "Bu (⊥ b)", "relative_intensity": 8, "raman_active": false, "kinetic_energy": "O 55%, Fe 22%"}, {"frequency_cm-1": 226, "symmetry": "Ag", "relative_intensity": null, "raman_active": true, "kinetic_energy": "Ca 44%, O 32%"}, {"frequency_cm-1": 229, "symmetry": "Bu (⊥ b)", "relative_intensity": 20, "raman_active": false, "kinetic_energy": "O 33%, Ca 31%, Fe 28%"}, {"frequency_cm-1": 233, "symmetry": "Au (∥ b)", "relative_intensity": 9, "raman_active": false, "kinetic_energy": "O 71%, Fe 25%", "motion": "turns PO₄ groups"}, {"frequency_cm-1": 236, "symmetry": "Bg", "relative_intensity": null, "raman_active": true, "kinetic_energy": "O 77%, Fe 19%"}, {"frequency_cm-1": 238, "symmetry": "Ag", "relative_intensity": null, "raman_active": true, "kinetic_energy": "Fe 44%, O 34%"}, {"frequency_cm-1": 238, "symmetry": "Au (∥ b)", "relative_intensity": 9, "raman_active": false, "kinetic_energy": "O 79%, Fe 18%", "motion": "turns PO₄ groups"}, {"frequency_cm-1": 250, "symmetry": "Au (∥ b)", "relative_intensity": 7, "raman_active": false, "kinetic_energy": "O 53%, Fe 21%, Ca 19%"}, {"frequency_cm-1": 257, "symmetry": "Bg", "relative_intensity": null, "raman_active": true, "kinetic_energy": "O 75%"}, {"frequency_cm-1": 264, "symmetry": "Ag", "relative_intensity": null, "raman_active": true, "kinetic_energy": "O 57%, Fe 28%"}, {"frequency_cm-1": 265, "symmetry": "Bu (⊥ b)", "relative_intensity": 4, "raman_active": false, "kinetic_energy": "Fe 74%, O 18%"}, {"frequency_cm-1": 287, "symmetry": "Ag", "relative_intensity": null, "raman_active": true, "kinetic_energy": "O 62%, Fe 25%"}, {"frequency_cm-1": 291, "symmetry": "Bu (⊥ b)", "relative_intensity": 4, "raman_active": false, "kinetic_energy": "O 56%, Fe 32%"}, {"frequency_cm-1": 294, "symmetry": "Bu (⊥ b)", "relative_intensity": 14, "raman_active": false, "kinetic_energy": "O 47%, Fe 38%"}, {"frequency_cm-1": 300, "symmetry": "Ag", "relative_intensity": null, "raman_active": true, "kinetic_energy": "O 64%, P 18%, Fe 18%", "motion": "shifts PO₄ groups"}, {"frequency_cm-1": 307, "symmetry": "Bg", "relative_intensity": null, "raman_active": true, "kinetic_energy": "O 85%", "motion": "turns PO₄ groups"}, {"frequency_cm-1": 312, "symmetry": "Au (∥ b)", "relative_intensity": 1, "raman_active": false, "kinetic_energy": "O 82%", "motion": "turns PO₄ groups"}, {"frequency_cm-1": 313, "symmetry": "Bu (⊥ b)", "relative_intensity": 40, "raman_active": false, "kinetic_energy": "Fe 53%, O 43%", "motion": "stretches Fe–O"}, {"frequency_cm-1": 317, "symmetry": "Ag", "relative_intensity": null, "raman_active": true, "kinetic_energy": "O 63%, Fe 29%"}, {"frequency_cm-1": 317, "symmetry": "Bu (⊥ b)", "relative_intensity": 7, "raman_active": false, "kinetic_energy": "O 71%, Fe 16%"}, {"frequency_cm-1": 325, "symmetry": "Bu (⊥ b)", "relative_intensity": 1, "raman_active": false, "kinetic_energy": "O 53%, Fe 41%"}, {"frequency_cm-1": 332, "symmetry": "Au (∥ b)", "relative_intensity": 12, "raman_active": false, "kinetic_energy": "O 90%", "motion": "bends PO₄ groups"}, {"frequency_cm-1": 333, "symmetry": "Ag", "relative_intensity": null, "raman_active": true, "kinetic_energy": "O 54%, Fe 41%"}, {"frequency_cm-1": 342, "symmetry": "Bg", "relative_intensity": null, "raman_active": true, "kinetic_energy": "O 80%, Fe 19%", "motion": "stretches Fe–O"}, {"frequency_cm-1": 343, "symmetry": "Bu (⊥ b)", "relative_intensity": 10, "raman_active": false, "kinetic_energy": "O 53%, Fe 38%", "motion": "stretches Fe–O"}, {"frequency_cm-1": 347, "symmetry": "Ag", "relative_intensity": null, "raman_active": true, "kinetic_energy": "O 62%, Fe 30%", "motion": "stretches Fe–O"}, {"frequency_cm-1": 357, "symmetry": "Au (∥ b)", "relative_intensity": 8, "raman_active": false, "kinetic_energy": "O 83%, Fe 15%", "motion": "stretches Fe–O"}, {"frequency_cm-1": 361, "symmetry": "Au (∥ b)", "relative_intensity": 14, "raman_active": false, "kinetic_energy": "O 80%", "motion": "stretches Fe–O"}, {"frequency_cm-1": 376, "symmetry": "Bu (⊥ b)", "relative_intensity": 10, "raman_active": false, "kinetic_energy": "Fe 75%, O 23%", "motion": "stretches Fe–O"}, {"frequency_cm-1": 377, "symmetry": "Bg", "relative_intensity": null, "raman_active": true, "kinetic_energy": "O 72%, Fe 24%", "motion": "stretches Fe–O"}, {"frequency_cm-1": 378, "symmetry": "Au (∥ b)", "relative_intensity": 38, "raman_active": false, "kinetic_energy": "O 87%", "motion": "stretches Fe–O"}, {"frequency_cm-1": 379, "symmetry": "Bg", "relative_intensity": null, "raman_active": true, "kinetic_energy": "O 87%", "motion": "bends PO₄ groups"}, {"frequency_cm-1": 393, "symmetry": "Au (∥ b)", "relative_intensity": 1, "raman_active": false, "kinetic_energy": "O 82%", "motion": "stretches Fe–O"}, {"frequency_cm-1": 394, "symmetry": "Bg", "relative_intensity": null, "raman_active": true, "kinetic_energy": "O 90%", "motion": "bends PO₄ groups"}, {"frequency_cm-1": 407, "symmetry": "Bg", "relative_intensity": null, "raman_active": true, "kinetic_energy": "O 97%", "motion": "bends PO₄ groups"}, {"frequency_cm-1": 412, "symmetry": "Au (∥ b)", "relative_intensity": 0, "raman_active": false, "kinetic_energy": "O 89%", "motion": "bends PO₄ groups"}, {"frequency_cm-1": 441, "symmetry": "Ag", "relative_intensity": null, "raman_active": true, "kinetic_energy": "O 94%", "motion": "bends PO₄ groups"}, {"frequency_cm-1": 447, "symmetry": "Bu (⊥ b)", "relative_intensity": 3, "raman_active": false, "kinetic_energy": "O 90%", "motion": "bends PO₄ groups"}, {"frequency_cm-1": 460, "symmetry": "Bg", "relative_intensity": null, "raman_active": true, "kinetic_energy": "O 87%", "motion": "stretches Fe–O"}, {"frequency_cm-1": 465, "symmetry": "Bu (⊥ b)", "relative_intensity": 3, "raman_active": false, "kinetic_energy": "O 91%", "motion": "bends PO₄ groups"}, {"frequency_cm-1": 486, "symmetry": "Ag", "relative_intensity": null, "raman_active": true, "kinetic_energy": "O 95%", "motion": "bends PO₄ groups"}, {"frequency_cm-1": 505, "symmetry": "Ag", "relative_intensity": null, "raman_active": true, "kinetic_energy": "O 91%", "motion": "bends PO₄ groups"}, {"frequency_cm-1": 505, "symmetry": "Bu (⊥ b)", "relative_intensity": 3, "raman_active": false, "kinetic_energy": "O 86%", "motion": "bends PO₄ groups"}, {"frequency_cm-1": 525, "symmetry": "Au (∥ b)", "relative_intensity": 2, "raman_active": false, "kinetic_energy": "O 62%, P 33%", "motion": "bends PO₄ groups"}, {"frequency_cm-1": 535, "symmetry": "Ag", "relative_intensity": null, "raman_active": true, "kinetic_energy": "O 67%, P 29%", "motion": "bends PO₄ groups"}, {"frequency_cm-1": 537, "symmetry": "Bg", "relative_intensity": null, "raman_active": true, "kinetic_energy": "O 67%, P 28%", "motion": "bends PO₄ groups"}, {"frequency_cm-1": 542, "symmetry": "Bu (⊥ b)", "relative_intensity": 7, "raman_active": false, "kinetic_energy": "O 75%, P 20%", "motion": "bends PO₄ groups"}, {"frequency_cm-1": 556, "symmetry": "Bu (⊥ b)", "relative_intensity": 0, "raman_active": false, "kinetic_energy": "O 66%, P 30%", "motion": "bends PO₄ groups"}, {"frequency_cm-1": 561, "symmetry": "Ag", "relative_intensity": null, "raman_active": true, "kinetic_energy": "O 80%, P 18%", "motion": "bends PO₄ groups"}, {"frequency_cm-1": 566, "symmetry": "Au (∥ b)", "relative_intensity": 1, "raman_active": false, "kinetic_energy": "O 73%, P 24%", "motion": "bends PO₄ groups"}, {"frequency_cm-1": 573, "symmetry": "Bg", "relative_intensity": null, "raman_active": true, "kinetic_energy": "O 77%, P 19%", "motion": "bends PO₄ groups"}, {"frequency_cm-1": 578, "symmetry": "Bu (⊥ b)", "relative_intensity": 0, "raman_active": false, "kinetic_energy": "O 64%, P 30%", "motion": "bends PO₄ groups"}, {"frequency_cm-1": 592, "symmetry": "Bg", "relative_intensity": null, "raman_active": true, "kinetic_energy": "O 74%, P 25%", "motion": "bends PO₄ groups"}, {"frequency_cm-1": 592, "symmetry": "Ag", "relative_intensity": null, "raman_active": true, "kinetic_energy": "O 67%, P 27%", "motion": "bends PO₄ groups"}, {"frequency_cm-1": 593, "symmetry": "Au (∥ b)", "relative_intensity": 5, "raman_active": false, "kinetic_energy": "O 71%, P 24%", "motion": "bends PO₄ groups"}, {"frequency_cm-1": 602, "symmetry": "Bu (⊥ b)", "relative_intensity": 43, "raman_active": false, "kinetic_energy": "O 81%", "motion": "stretches Fe–O"}, {"frequency_cm-1": 611, "symmetry": "Ag", "relative_intensity": null, "raman_active": true, "kinetic_energy": "O 76%, P 20%", "motion": "bends PO₄ groups"}, {"frequency_cm-1": 637, "symmetry": "Ag", "relative_intensity": null, "raman_active": true, "kinetic_energy": "O 70%, P 25%", "motion": "bends PO₄ groups"}, {"frequency_cm-1": 649, "symmetry": "Bu (⊥ b)", "relative_intensity": 12, "raman_active": false, "kinetic_energy": "O 72%, P 25%", "motion": "bends PO₄ groups"}, {"frequency_cm-1": 652, "symmetry": "Bu (⊥ b)", "relative_intensity": 6, "raman_active": false, "kinetic_energy": "O 73%, P 23%", "motion": "bends PO₄ groups"}, {"frequency_cm-1": 657, "symmetry": "Ag", "relative_intensity": null, "raman_active": true, "kinetic_energy": "O 76%, P 17%", "motion": "bends PO₄ groups"}, {"frequency_cm-1": 663, "symmetry": "Ag", "relative_intensity": null, "raman_active": true, "kinetic_energy": "O 76%, P 22%", "motion": "bends PO₄ groups"}, {"frequency_cm-1": 679, "symmetry": "Bu (⊥ b)", "relative_intensity": 2, "raman_active": false, "kinetic_energy": "O 77%, P 17%", "motion": "bends PO₄ groups"}, {"frequency_cm-1": 938, "symmetry": "Bu (⊥ b)", "relative_intensity": 25, "raman_active": false, "kinetic_energy": "O 72%, P 28%", "motion": "stretches P–O"}, {"frequency_cm-1": 950, "symmetry": "Ag", "relative_intensity": null, "raman_active": true, "kinetic_energy": "O 73%, P 26%", "motion": "stretches P–O"}, {"frequency_cm-1": 974, "symmetry": "Bu (⊥ b)", "relative_intensity": 46, "raman_active": false, "kinetic_energy": "O 80%, P 20%", "motion": "stretches P–O"}, {"frequency_cm-1": 978, "symmetry": "Bu (⊥ b)", "relative_intensity": 21, "raman_active": false, "kinetic_energy": "O 84%, P 15%", "motion": "stretches P–O"}, {"frequency_cm-1": 980, "symmetry": "Ag", "relative_intensity": null, "raman_active": true, "kinetic_energy": "O 94%", "motion": "stretches P–O"}, {"frequency_cm-1": 981, "symmetry": "Au (∥ b)", "relative_intensity": 56, "raman_active": false, "kinetic_energy": "O 61%, P 39%", "motion": "stretches P–O antisymmetrically"}, {"frequency_cm-1": 984, "symmetry": "Bg", "relative_intensity": null, "raman_active": true, "kinetic_energy": "O 61%, P 39%", "motion": "stretches P–O antisymmetrically"}, {"frequency_cm-1": 997, "symmetry": "Ag", "relative_intensity": null, "raman_active": true, "kinetic_energy": "O 80%, P 20%", "motion": "stretches P–O"}, {"frequency_cm-1": 1008, "symmetry": "Bu (⊥ b)", "relative_intensity": 17, "raman_active": false, "kinetic_energy": "O 90%", "motion": "stretches P–O"}, {"frequency_cm-1": 1018, "symmetry": "Ag", "relative_intensity": null, "raman_active": true, "kinetic_energy": "O 71%, P 29%", "motion": "stretches P–O antisymmetrically"}, {"frequency_cm-1": 1025, "symmetry": "Ag", "relative_intensity": null, "raman_active": true, "kinetic_energy": "O 86%", "motion": "stretches P–O"}, {"frequency_cm-1": 1026, "symmetry": "Au (∥ b)", "relative_intensity": 29, "raman_active": false, "kinetic_energy": "O 58%, P 42%", "motion": "stretches P–O antisymmetrically"}, {"frequency_cm-1": 1038, "symmetry": "Bg", "relative_intensity": null, "raman_active": true, "kinetic_energy": "O 60%, P 40%", "motion": "stretches P–O antisymmetrically"}, {"frequency_cm-1": 1041, "symmetry": "Bu (⊥ b)", "relative_intensity": 14, "raman_active": false, "kinetic_energy": "O 86%", "motion": "stretches P–O"}, {"frequency_cm-1": 1043, "symmetry": "Au (∥ b)", "relative_intensity": 59, "raman_active": false, "kinetic_energy": "O 60%, P 40%", "motion": "stretches P–O antisymmetrically"}, {"frequency_cm-1": 1050, "symmetry": "Ag", "relative_intensity": null, "raman_active": true, "kinetic_energy": "O 75%, P 25%", "motion": "stretches P–O"}, {"frequency_cm-1": 1053, "symmetry": "Bg", "relative_intensity": null, "raman_active": true, "kinetic_energy": "O 58%, P 41%", "motion": "stretches P–O antisymmetrically"}, {"frequency_cm-1": 1074, "symmetry": "Bu (⊥ b)", "relative_intensity": 100, "raman_active": false, "kinetic_energy": "O 64%, P 36%", "motion": "stretches P–O antisymmetrically"}, {"frequency_cm-1": 1084, "symmetry": "Ag", "relative_intensity": null, "raman_active": true, "kinetic_energy": "O 62%, P 38%", "motion": "stretches P–O antisymmetrically"}, {"frequency_cm-1": 1086, "symmetry": "Bu (⊥ b)", "relative_intensity": 9, "raman_active": false, "kinetic_energy": "O 63%, P 37%", "motion": "stretches P–O antisymmetrically"}, {"frequency_cm-1": 1098, "symmetry": "Bu (⊥ b)", "relative_intensity": 0, "raman_active": false, "kinetic_energy": "O 62%, P 38%", "motion": "stretches P–O antisymmetrically"}, {"frequency_cm-1": 1103, "symmetry": "Ag", "relative_intensity": null, "raman_active": true, "kinetic_energy": "O 62%, P 38%", "motion": "stretches P–O antisymmetrically"}, {"frequency_cm-1": 1168, "symmetry": "Ag", "relative_intensity": null, "raman_active": true, "kinetic_energy": "O 63%, P 37%", "motion": "stretches P–O antisymmetrically"}, {"frequency_cm-1": 1187, "symmetry": "Bu (⊥ b)", "relative_intensity": 47, "raman_active": false, "kinetic_energy": "O 64%, P 36%", "motion": "stretches P–O antisymmetrically"}]}, "structure": {"cell": {"a": 7.563, "b": 6.343, "c": 10.166, "beta": 99.98}, "sites": [["Ca", "2e", 0.3407, 0.25, 0.8043], ["Fe", "2a", 0, 0, 0], ["Fe", "2e", 0.3504, 0.25, 0.2016], ["Fe", "2e", 0.7862, 0.25, 0.436], ["P", "2e", 0.217, 0.25, 0.4895], ["P", "2e", 0.6824, 0.25, 0.1124], ["P", "2e", 0.7359, 0.25, 0.7613], ["O", "2e", 0.0257, 0.25, 0.4085], ["O", "2e", 0.1236, 0.25, 0.093], ["O", "2e", 0.3502, 0.25, 0.3938], ["O", "2e", 0.4928, 0.25, 0.0306], ["O", "2e", 0.6387, 0.25, 0.2562], ["O", "2e", 0.7874, 0.25, 0.6238], ["O", "2e", 0.9132, 0.25, 0.8669], ["O", "4f", 0.211, 0.549, 0.9055], ["O", "4f", 0.2479, 0.0606, 0.5865], ["O", "4f", 0.3797, 0.5616, 0.213]], "relaxed_in": "r²SCAN+U (U = 2.5 eV on Fe)", "starting_structure": "a measured one from the Crystallography Open Database"}, "ground_state": {"method": "r²SCAN+U", "program": "dft", "energy_above_hull_meV_per_atom": 0, "magnetic_order": "ferrimagnetic", "kind_of_order_is_decided_in_this_method": false}, "notes_on_the_results": {"notes": ["The Born charges, as means over directions and each element's atoms, are 2.60 for Ca, 3.76 for Fe, 3.93 for P and −1.97 for O. A line's dipole needn't follow from the mean Born charges, since their principal values run from 2.76 to 4.98 for Fe, from 3.12 to 4.80 for P and from −3.93 to −0.90 for O.", "The remaining notes are on the crystal's structure and ground state.", "The magnetic order is undecided, since the lowest states are too close to rank with confidence."]}, "run_times": {"this_property": ["r²SCAN+U finite-difference Γ-point phonons with their ground state (40 atoms, 36 k-points, spin-polarised): 27 min on 16 vCPUs (AMD EPYC).", "r²SCAN+U single point with Berry-phase polarisation, 74 runs (40 atoms, 60 k-points, spin-polarised): 27 to 73 s each on 16 vCPUs (AMD EPYC), summing to 68 min.", "HSE06 single point (40 atoms, 12 k-points, spin-polarised): 68 s on 16 vCPUs (AMD EPYC).", "HSE06 DFPT permittivity and Born charges with their ground state (40 atoms, 12 k-points, further k-points of its own for the field's response, spin-polarised): 9.6 min on 32 vCPUs (AMD EPYC).", "Together these used 31 vCPU-hours."]}}